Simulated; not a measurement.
{"formula": "C5H3BrO2", "space_group": "P2_1/c", "property": "electric field gradients and quadrupole couplings", "method": {"name": "r²SCAN+rVV10", "program": "dft", "known_error": "In our tests on 74 crystals, 83 quadrupole couplings of various elements lay typically 10% from the measured ones, and within 25% four times in five, though small ones can be far off."}, "notes": ["The gradients are for atoms at rest. Vzz is the tensor's principal value of largest size. A coupling is the size of eQVzz/h, for the isotope's tabulated quadrupole moment Q (Stone, IAEA, INDC(NDS)-0833, 2021). A site's number counts its element's sites in the structure's order.", "Our tests had no ²H. Where water or a CH₃, NH₃ or NH₄ group turns, a measured coupling is an average, and can be far smaller.", "The remaining notes are on the crystal's structure and ground state.", "In a crystal of molecules, the gap in r²SCAN+rVV10 was typically 35 to 45% narrower than by G₀W₀ in our tests."], "caution": "Some of these results are doubtful; see the notes after them.", "structure": {"cell": {"a": 7.93, "b": 5.863, "c": 13.121, "beta": 121.91}, "sites": [["C", "4e", 0.1361, 0.2416, 0.4821], ["C", "4e", 0.1666, 0.0954, 0.4131], ["C", "4e", 0.2155, 0.1959, 0.6065], ["C", "4e", 0.2746, 0.6088, 0.9639], ["C", "4e", 0.3505, 0.6533, 0.0813], ["H", "4e", 0.0521, 0.1024, 0.9448], ["H", "4e", 0.1108, 0.1333, 0.3197], ["H", "4e", 0.4369, 0.6988, 0.6304], ["O", "4e", 0.2014, 0.1886, 0.1785], ["O", "4e", 0.324, -0.007, 0.6506], ["Br", "4e", 0.3087, 0.6885, 0.3648]], "relaxed_in": "r²SCAN+rVV10", "starting_structure": "a measured one from the Crystallography Open Database"}, "values": {"sites": {"C1": {"Vzz_1e21_V_per_m2": 2.03, "asymmetry": 0.71}, "C2": {"Vzz_1e21_V_per_m2": 4.22, "asymmetry": 0.34}, "C3": {"Vzz_1e21_V_per_m2": -3.87, "asymmetry": 0.15}, "C4": {"Vzz_1e21_V_per_m2": 2.66, "asymmetry": 0.93}, "C5": {"Vzz_1e21_V_per_m2": -3.8, "asymmetry": 0.23}, "H1": {"Vzz_1e21_V_per_m2": 2.77, "asymmetry": 0.08, "isotope": "2H", "quadrupole_coupling_size_MHz": 0.191, "highest_NQR_line_MHz": 0.147}, "H2": {"Vzz_1e21_V_per_m2": 2.73, "asymmetry": 0.05, "isotope": "2H", "quadrupole_coupling_size_MHz": 0.189, "highest_NQR_line_MHz": 0.144}, "H3": {"Vzz_1e21_V_per_m2": 2.82, "asymmetry": 0.11, "isotope": "2H", "quadrupole_coupling_size_MHz": 0.195, "highest_NQR_line_MHz": 0.151}, "O1": {"Vzz_1e21_V_per_m2": -13.2, "asymmetry": 0.25, "isotope": "17O", "quadrupole_coupling_size_MHz": 8.19, "highest_NQR_line_MHz": 2.43}, "O2": {"Vzz_1e21_V_per_m2": 14.4, "asymmetry": 0.05, "isotope": "17O", "quadrupole_coupling_size_MHz": 8.92, "highest_NQR_line_MHz": 2.68}, "Br": {"Vzz_1e21_V_per_m2": 80.5, "asymmetry": 0.09, "Vzz_axis": "towards a neighbouring C", "isotope": "79Br", "quadrupole_coupling_size_MHz": 601, "highest_NQR_line_MHz": 301}}}, "ground_state": {"method": "r²SCAN+rVV10", "program": "dft", "energy_above_hull_meV_per_atom": 326, "magnetic_order": "none"}, "notes_on_the_results": {"notes": ["Among the atoms of Br, Vzz lies along 2 different directions.", "By Löwdin's projections, Br's p orbital along the axis of Vzz holds 1.16 electrons, and the two across it 1.94 each on average. These counts move charge from anions to cations, so they compare only between sites with like neighbours, and to about 0.03 electron. In our tests such counts followed large changes of a gradient, but not always those of about 10%.", "Where the asymmetry is near 1, Vzz's sign and axis say little.", "The remaining notes are on the crystal's structure and ground state.", "Its volume ends 6% smaller than in the measured structure from which it began. The calculation leaves out thermal and zero-point expansion.", "Another structure of this formula, a measured one (COD 4027137) in space group Pna2_1, made of separate C₅H₃O₂Br molecules whose atoms are bonded differently, lies 10 meV per atom below the crystal."]}, "run_times": {"this_property": ["r²SCAN+rVV10 single point with electric field gradients (44 atoms, 80 k-points): 18 s on 16 vCPUs (AMD EPYC).", "r²SCAN+rVV10 single point (44 atoms, 80 k-points): 37 s on 16 vCPUs (Intel Xeon).", "Together these used 15 vCPU-minutes."]}}